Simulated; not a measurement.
{"formula": "NaPbCrCl6", "space_group": "P-31c", "property": "Bader charges", "method": {"name": "r²SCAN+U+rVV10 (U = 1 eV on Cr), with Bader's analysis of the density", "program": "our DFT code", "known_error": "In our tests on over 100 crystals, our DFT code's and VASP's mean charges of an element differed by 0.01 e in the median, and by about 0.3 e at most, in perchlorates, where our DFT code's match a calculation with all the electrons."}, "notes": ["A Bader charge is not an oxidation state: in a salt it's usually smaller, and in an alloy it also counts how the atoms share the space.", "Our own script averages the atoms' charges, and gives any maximum of the density on a bond between two like atoms of a non-metal or metalloid to those atoms.", "The values leave out spin–orbit coupling.", "The remaining notes are on the crystal's structure and ground state.", "In our tests on five chlorides and bromides, the gap in r²SCAN with a U was up to 1.5 eV too narrow.", "r²SCAN+U+rVV10 can choose the wrong magnetic order, or give one to a crystal that really has none."], "caution": "The crystal's structure or ground state is in some doubt; see the notes after the results.", "values": {"mean_charges_e": {"Na": 0.9, "Pb": 1.35, "Cr": 1.68, "Cl": -0.65}, "mean_basin_volumes_Å3": {"Na": 9.7, "Pb": 24.5, "Cr": 9.2, "Cl": 30.6}}, "structure": {"cell": {"a": 6.822, "c": 11.31}, "sites": [["Na", "2b", 0, 0, 0], ["Pb", "2c", "1/3", "2/3", 0.25], ["Cr", "2d", "2/3", "1/3", 0.25], ["Cl", "12i", 0.0572, 0.3808, 0.6274]], "relaxed_in": "r²SCAN+U+rVV10 (U = 1 eV on Cr)", "starting_structure": "a calculated one from the Alexandria database"}, "ground_state": {"method": "r²SCAN+U+rVV10", "program": "our DFT code", "energy_above_hull_meV_per_atom": 49, "magnetic_order": "ferromagnetic", "kind_of_order_is_decided_in_this_method": false}, "notes_on_the_results": {"notes": ["The remaining notes are on the crystal's structure and ground state.", "The magnetic order is undecided, since the lowest states are too close to rank with confidence.", "The gap depends on the order: in r²SCAN+U+rVV10 and on the same k-points, another state, with opposed spins and no net moment, has a gap that is 0.10 eV wider."]}, "run_times": {"this_property": ["Our DFT code, r²SCAN+U+rVV10 single point with Bader charges (18 atoms, 144 k-points, spin-polarised): 62 s on 16 vCPUs (Intel Xeon)."]}}